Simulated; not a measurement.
{"formula": "La5Co4", "space_group": "C2/m", "property": "plasma frequency and Fermi velocity", "method": {"name": "r²SCAN", "program": "The DFT code and BoltzTraP2 26.3.1", "known_error": "In our tests on 28 metals, its plasma frequencies missed the measured ones by 13% in the median and were mostly too high, most of all in the magnets Fe and FeSn, at 1.7 and 2.6 times the measured."}, "notes": ["BoltzTraP2 interpolated the bands from 5424 irreducible k-points. The sums over the Fermi surface are at 300 K, without spin–orbit coupling. The plasma frequency is Drude's, unscreened. All electrons are taken to have one mean free path λ, which isn't calculated. Correlations that make electrons heavier are left out.", "These are the figures of the magnetic order that is given, and can change much with that order.", "The remaining notes are on the crystal's structure and ground state.", "r²SCAN puts the magnetic metals Cr, Fe and Co too low in energy beside many of their compounds, so one that has been made can seem unstable, most of all where that element is among its competing phases.", "r²SCAN can give a metal moments that are too large, or that the real one lacks, and can choose the wrong order."], "caution": "The crystal's structure or ground state is in some doubt; see the notes after the results.", "structure": {"cell": {"a": 12.201, "b": 3.973, "c": 10.079, "beta": 110.08}, "sites": [["La", "2a", 0, 0, 0], ["La", "4i", 0.1059, 0, 0.3924], ["La", "4i", 0.225, 0, 0.8227], ["Co", "4i", 0.4272, 0, 0.3927], ["Co", "4i", 0.4521, 0, 0.1824]], "relaxed_in": "r²SCAN", "starting_structure": "a calculated one from the Alexandria database"}, "values": {"plasma_frequency_eV": 1.42, "rms_fermi_velocity_1e5_m_per_s": 1.67, "resistivity_times_mean_free_path_1e-16_ohm_m2": 44.4, "lowest_plasma_frequency_eV": 1.27, "highest_plasma_frequency_eV": 1.55, "resistivity_times_mean_free_path_along_best_axis_1e-16_ohm_m2": 38.2, "resistivity_times_mean_free_path_along_worst_axis_1e-16_ohm_m2": 53.6}, "ground_state": {"method": "r²SCAN", "program": "dft", "energy_above_hull_meV_per_atom": 121, "magnetic_order": "antiferromagnetic"}, "notes_on_the_results": {"notes": ["The plasma frequency is 1.55 eV at 6° from c, 1.42 along b and 1.27 at 6° from the normal to the bc plane, with a root mean square of 1.42. On their own k-mesh, these sums have 0.71 states per eV and atom at the Fermi level.", "The resistivity times λ is 38.2 × 10⁻¹⁶ Ω m² at 6° from c, 43.9 along b and 53.6 at 6° from the normal to the bc plane, with a harmonic mean of 44.4.", "The remaining notes are on the crystal's structure and ground state.", "The crystal's relaxation moved far from the starting structure.", "In its magnetic order, a distortion strains the crystal by up to 0.7% and shifts atoms by up to 0.04 Å, which is averaged out in the structure that is given."]}, "run_times": {"this_property": ["r²SCAN single point with band energies, 29 runs (18 atoms, 216 k-points, spin-polarised): from 1.8 min (bands at 86 k-points) to 3.0 min (bands at 320 k-points) on 16 vCPUs (AMD EPYC), summing to 71 min.", "BoltzTraP2, band interpolation and Boltzmann transport, 4 runs (18 atoms, 26 bands): from 4 s (86 irreducible k-points) to 22 s (1,924 irreducible k-points) on 4 vCPUs (AMD EPYC), summing to 37 s.", "BoltzTraP2, band interpolation and Boltzmann transport (18 atoms, 26 bands, 5,424 irreducible k-points): 65 s on 32 vCPUs (Intel Xeon).", "Together these used 20 vCPU-hours."]}}